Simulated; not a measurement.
{"material": "amorphous Al₀.₇Si₀.₃O₀.₃₇N₀.₈₆ on GaN", "family": "amorphous insulators on GaN and silicon carbide", "design": {"channel": "GaN", "host": "Al", "guest": "Si", "share": 0.3, "nitrogen": 0.7}, "what": "one periodic stack of amorphous Al₀.₇Si₀.₃O₀.₃₇N₀.₈₆ and GaN(0001), with two interfaces", "formula": "Al45Ga120H18N179O26Si19", "method": "Quenched from the melt with the learned potential PET-MAD, and partly relaxed in r²SCAN with the channel's inner planes held. The barriers use this stack's line-up, HSE06 edges for the channel, and dielectric-dependent PBE0 edges for the vibrating glass. The channel is two mirrored halves, whose backs are capped with hydrogen and face each other across a gap.", "check_against_measurements": {"summary": "Barriers for holes were compared with 18 photoemission values from three groups, mostly of simple oxides on GaN. A change of insulator within one group's values was 0.63 eV off, against 1.03 eV for predicting no change, but among the metal oxides alone it was hardly better than predicting no change. Barriers for electrons failed the same check (1.6 eV off, no better than no change), and oxynitrides, the interface's own dipole and the other properties are unchecked.", "properties": {"barrier for holes": {"bar": "missed, with an error in a change of 0.63 eV, where 0.5 was allowed and predicting no change gives 1.03", "least_change_taken_as_resolved": "0.65 eV"}}, "failed": {"barrier for electrons": "an error in a change of 1.63 eV, against a bar of 0.50 and 1.60 for predicting no change"}}, "known_limit": "Against 12 measured cases on GaN and SiC, ten of this method's conduction edges were within about 0.8 eV, as often high as low. MgO's was about 3 eV too low, and that of an oxide of Al and Ti 1.5 eV too high. So a change in the barrier for electrons between insulators was no better than predicting none.", "caveats": ["By our own rule, a cell is partly crystallised if its cations' strongest Bragg peak is over half a perfect crystal's. Glassy ones have 0.15 to 0.4 of it, and some lie between.", "The hybrid's gaps of these glasses can miss those of real films by about 2 eV either way. Silica's is 9.9 eV against a measured 8.9 (Afanas'ev and Stesmans, 2000), and MgO's barriers on GaN are 2.3 eV for holes and 0.1 for electrons, against a measured 1.2 and 2.8 (Supardan and colleagues, 2019)."], "quench_ps": 13.8, "partly_crystallised": false, "strongest_bragg_peak_of_the_cations": 0.208, "barriers_ev": {"electrons": 2.027, "holes": -0.379}, "r2scan_gap_at_one_k_point_ev": 0.58, "largest_force_left_ev_angstrom": 0.059, "structure_from_learned_potential": {"lattice_angstrom": [[9.567, 5.524, 0.0], [-9.567, 5.524, 0.0], [0.0, 0.0, 46.185]], "sites_fractional": [["Ga", 0.0095, 0.5167, 0.6118], ["Ga", 0.1764, 0.8462, 0.6101], ["Ga", 0.0078, 0.0176, 0.606], ["Ga", 0.1738, 0.3429, 0.609], ["Ga", 0.3428, 0.6778, 0.6054], ["Ga", 0.3455, 0.1746, 0.6086], ["Ga", 0.5114, 0.5064, 0.6028], ["Ga", 0.6717, 0.8436, 0.6047], ["Ga", 0.5043, 0.0085, 0.6088], ["Ga", 0.6825, 0.349, 0.6089], ["Ga", 0.8454, 0.6902, 0.6078], ["Ga", 0.8397, 0.1755, 0.6091], ["N", 0.1754, 0.6779, 0.5956], ["N", 0.3386, 0.0057, 0.5933], ["N", 0.181, 0.1831, 0.5941], ["N", 0.3399, 0.5082, 0.5941], ["N", 0.5059, 0.8426, 0.5927], ["N", 0.512, 0.3405, 0.5928], ["N", 0.6745, 0.6782, 0.5928], ["N", 0.8364, 0.0096, 0.5925], ["N", 0.6726, 0.1758, 0.595], ["N", 0.8461, 0.5189, 0.5942], ["N", 0.0134, 0.8501, 0.5935], ["N", 0.0096, 0.3474, 0.5956], ["Ga", 0.1662, 0.6679, 0.5521], ["Ga", 0.3334, 0.0001, 0.5516], ["Ga", 0.1695, 0.1693, 0.5516], ["Ga", 0.3328, 0.5001, 0.5509], ["Ga", 0.5007, 0.8352, 0.5506], ["Ga", 0.5015, 0.3323, 0.5509], ["Ga", 0.669, 0.6686, 0.5503], ["Ga", 0.8342, 0.002, 0.5507], ["Ga", 0.6672, 0.1678, 0.5522], ["Ga", 0.835, 0.5022, 0.5521], ["Ga", 0.0024, 0.8353, 0.5515], ["Ga", 0.0012, 0.3357, 0.5524], ["N", 0.0, 0.5, 0.5374], ["N", 0.1667, 0.8333, 0.5374], ["N", 0.0, 0.0, 0.5374], ["N", 0.1667, 0.3333, 0.5374], ["N", 0.3333, 0.6667, 0.5374], ["N", 0.3333, 0.1667, 0.5374], ["N", 0.5, 0.5, 0.5374], ["N", 0.6667, 0.8333, 0.5374], ["N", 0.5, 0.0, 0.5374], ["N", 0.6667, 0.3333, 0.5374], ["N", 0.8333, 0.6667, 0.5374], ["N", 0.8333, 0.1667, 0.5374], ["Ga", 0.0, 0.5, 0.495], ["Ga", 0.1667, 0.8333, 0.495], ["Ga", 0.0, 0.0, 0.495], ["Ga", 0.1667, 0.3333, 0.495], ["Ga", 0.3333, 0.6667, 0.495], ["Ga", 0.3333, 0.1667, 0.495], ["Ga", 0.5, 0.5, 0.495], ["Ga", 0.6667, 0.8333, 0.495], ["Ga", 0.5, 0.0, 0.495], ["Ga", 0.6667, 0.3333, 0.495], ["Ga", 0.8333, 0.6667, 0.495], ["Ga", 0.8333, 0.1667, 0.495], ["N", 0.1667, 0.6667, 0.4812], ["N", 0.3333, 1.0, 0.4812], ["N", 0.1667, 0.1667, 0.4812], ["N", 0.3333, 0.5, 0.4812], ["N", 0.5, 0.8333, 0.4812], ["N", 0.5, 0.3333, 0.4812], ["N", 0.6667, 0.6667, 0.4812], ["N", 0.8333, 1.0, 0.4812], ["N", 0.6667, 0.1667, 0.4812], ["N", 0.8333, 0.5, 0.4812], ["N", 0.0, 0.8333, 0.4812], ["N", 1.0, 0.3333, 0.4812], ["Ga", 0.1667, 0.6667, 0.4388], ["Ga", 0.3333, 1.0, 0.4388], ["Ga", 0.1667, 0.1667, 0.4388], ["Ga", 0.3333, 0.5, 0.4388], ["Ga", 0.5, 0.8333, 0.4388], ["Ga", 0.5, 0.3333, 0.4388], ["Ga", 0.6667, 0.6667, 0.4388], ["Ga", 0.8333, 1.0, 0.4388], ["Ga", 0.6667, 0.1667, 0.4388], ["Ga", 0.8333, 0.5, 0.4388], ["Ga", 0.0, 0.8333, 0.4388], ["Ga", 1.0, 0.3333, 0.4388], ["N", 0.0, 0.5, 0.4249], ["N", 0.1667, 0.8333, 0.4249], ["N", 0.0, 0.0, 0.4249], ["N", 0.1667, 0.3333, 0.4249], ["N", 0.3333, 0.6667, 0.4249], ["N", 0.3333, 0.1667, 0.4249], ["N", 0.5, 0.5, 0.4249], ["N", 0.6667, 0.8333, 0.4249], ["N", 0.5, 0.0, 0.4249], ["N", 0.6667, 0.3333, 0.4249], ["N", 0.8333, 0.6667, 0.4249], ["N", 0.8333, 0.1667, 0.4249], ["Ga", 0.0, 0.5, 0.3826], ["Ga", 0.1667, 0.8333, 0.3826], ["Ga", 0.0, 0.0, 0.3826], ["Ga", 0.1667, 0.3333, 0.3826], ["Ga", 0.3333, 0.6667, 0.3826], ["Ga", 0.3333, 0.1667, 0.3826], ["Ga", 0.5, 0.5, 0.3826], ["Ga", 0.6667, 0.8333, 0.3826], ["Ga", 0.5, 0.0, 0.3826], ["Ga", 0.6667, 0.3333, 0.3826], ["Ga", 0.8333, 0.6667, 0.3826], ["Ga", 0.8333, 0.1667, 0.3826], ["N", 0.1667, 0.6667, 0.3687], ["N", 0.3333, 1.0, 0.3687], ["N", 0.1667, 0.1667, 0.3687], ["N", 0.3333, 0.5, 0.3687], ["N", 0.5, 0.8333, 0.3687], ["N", 0.5, 0.3333, 0.3687], ["N", 0.6667, 0.6667, 0.3687], ["N", 0.8333, 1.0, 0.3687], ["N", 0.6667, 0.1667, 0.3687], ["N", 0.8333, 0.5, 0.3687], ["N", 0.0, 0.8333, 0.3687], ["N", 1.0, 0.3333, 0.3687], ["H", 0.3333, 1.0, 0.3466], ["H", 0.1667, 0.1667, 0.3466], ["H", 0.3333, 0.5, 0.3466], ["H", 0.5, 0.8333, 0.3466], ["H", 0.6667, 0.6667, 0.3466], ["H", 0.6667, 0.1667, 0.3466], ["H", 0.8333, 0.5, 0.3466], ["H", 0.0, 0.8333, 0.3466], ["H", 1.0, 0.3333, 0.3466], ["Ga", 0.999, 0.4948, 0.0003], ["Ga", 0.1588, 0.8239, 0.0001], ["Ga", 0.9946, 0.9909, 0.0018], ["Ga", 0.1675, 0.3282, 0.001], ["Ga", 0.3337, 0.6593, 0.9984], ["Ga", 0.3272, 0.1556, 0.0013], ["Ga", 0.4983, 0.4874, 0.0008], ["Ga", 0.663, 0.8228, 0.0007], ["Ga", 0.4927, 0.991, 0.9994], ["Ga", 0.664, 0.3236, 0.0006], ["Ga", 0.8288, 0.6568, 0.0004], ["Ga", 0.8331, 0.1638, 0.0005], ["N", 0.1673, 0.6612, 0.0131], ["N", 0.3272, 0.9897, 0.0141], ["N", 0.1627, 0.1589, 0.0148], ["N", 0.3351, 0.4951, 0.0141], ["N", 0.498, 0.8277, 0.0128], ["N", 0.4967, 0.3213, 0.0144], ["N", 0.6629, 0.6564, 0.0144], ["N", 0.8275, 0.993, 0.0137], ["N", 0.6611, 0.1564, 0.0135], ["N", 0.8303, 0.4913, 0.0141], ["N", 0.9925, 0.8236, 0.0151], ["N", 0.0022, 0.3314, 0.0148], ["Ga", 0.1671, 0.666, 0.0559], ["Ga", 0.3326, 0.9986, 0.0564], ["Ga", 0.1664, 0.1661, 0.0568], ["Ga", 0.3337, 0.4998, 0.0563], ["Ga", 0.4995, 0.8326, 0.0559], ["Ga", 0.4998, 0.332, 0.0567], ["Ga", 0.6665, 0.6653, 0.0566], ["Ga", 0.8326, 0.9994, 0.0563], ["Ga", 0.6659, 0.1652, 0.0562], ["Ga", 0.8333, 0.4992, 0.0564], ["Ga", 0.9992, 0.8321, 0.0568], ["Ga", 0.0007, 0.3336, 0.0566], ["N", 0.0, 0.5, 0.0701], ["N", 0.1667, 0.8333, 0.0701], ["N", 0.0, 0.0, 0.0701], ["N", 0.1667, 0.3333, 0.0701], ["N", 0.3333, 0.6667, 0.0701], ["N", 0.3333, 0.1667, 0.0701], ["N", 0.5, 0.5, 0.0701], ["N", 0.6667, 0.8333, 0.0701], ["N", 0.5, 0.0, 0.0701], ["N", 0.6667, 0.3333, 0.0701], ["N", 0.8333, 0.6667, 0.0701], ["N", 0.8333, 0.1667, 0.0701], ["Ga", 0.0, 0.5, 0.1125], ["Ga", 0.1667, 0.8333, 0.1125], ["Ga", 0.0, 0.0, 0.1125], ["Ga", 0.1667, 0.3333, 0.1125], ["Ga", 0.3333, 0.6667, 0.1125], ["Ga", 0.3333, 0.1667, 0.1125], ["Ga", 0.5, 0.5, 0.1125], ["Ga", 0.6667, 0.8333, 0.1125], ["Ga", 0.5, 0.0, 0.1125], ["Ga", 0.6667, 0.3333, 0.1125], ["Ga", 0.8333, 0.6667, 0.1125], ["Ga", 0.8333, 0.1667, 0.1125], ["N", 0.1667, 0.6667, 0.1263], ["N", 0.3333, 1.0, 0.1263], ["N", 0.1667, 0.1667, 0.1263], ["N", 0.3333, 0.5, 0.1263], ["N", 0.5, 0.8333, 0.1263], ["N", 0.5, 0.3333, 0.1263], ["N", 0.6667, 0.6667, 0.1263], ["N", 0.8333, 1.0, 0.1263], ["N", 0.6667, 0.1667, 0.1263], ["N", 0.8333, 0.5, 0.1263], ["N", 0.0, 0.8333, 0.1263], ["N", 1.0, 0.3333, 0.1263], ["Ga", 0.1667, 0.6667, 0.1687], ["Ga", 0.3333, 1.0, 0.1687], ["Ga", 0.1667, 0.1667, 0.1687], ["Ga", 0.3333, 0.5, 0.1687], ["Ga", 0.5, 0.8333, 0.1687], ["Ga", 0.5, 0.3333, 0.1687], ["Ga", 0.6667, 0.6667, 0.1687], ["Ga", 0.8333, 1.0, 0.1687], ["Ga", 0.6667, 0.1667, 0.1687], ["Ga", 0.8333, 0.5, 0.1687], ["Ga", 0.0, 0.8333, 0.1687], ["Ga", 1.0, 0.3333, 0.1687], ["N", 0.0, 0.5, 0.1826], ["N", 0.1667, 0.8333, 0.1826], ["N", 0.0, 0.0, 0.1826], ["N", 0.1667, 0.3333, 0.1826], ["N", 0.3333, 0.6667, 0.1826], ["N", 0.3333, 0.1667, 0.1826], ["N", 0.5, 0.5, 0.1826], ["N", 0.6667, 0.8333, 0.1826], ["N", 0.5, 0.0, 0.1826], ["N", 0.6667, 0.3333, 0.1826], ["N", 0.8333, 0.6667, 0.1826], ["N", 0.8333, 0.1667, 0.1826], ["Ga", 0.0, 0.5, 0.2249], ["Ga", 0.1667, 0.8333, 0.2249], ["Ga", 0.0, 0.0, 0.2249], ["Ga", 0.1667, 0.3333, 0.2249], ["Ga", 0.3333, 0.6667, 0.2249], ["Ga", 0.3333, 0.1667, 0.2249], ["Ga", 0.5, 0.5, 0.2249], ["Ga", 0.6667, 0.8333, 0.2249], ["Ga", 0.5, 0.0, 0.2249], ["Ga", 0.6667, 0.3333, 0.2249], ["Ga", 0.8333, 0.6667, 0.2249], ["Ga", 0.8333, 0.1667, 0.2249], ["N", 0.1667, 0.6667, 0.2388], ["N", 0.3333, 1.0, 0.2388], ["N", 0.1667, 0.1667, 0.2388], ["N", 0.3333, 0.5, 0.2388], ["N", 0.5, 0.8333, 0.2388], ["N", 0.5, 0.3333, 0.2388], ["N", 0.6667, 0.6667, 0.2388], ["N", 0.8333, 1.0, 0.2388], ["N", 0.6667, 0.1667, 0.2388], ["N", 0.8333, 0.5, 0.2388], ["N", 0.0, 0.8333, 0.2388], ["N", 1.0, 0.3333, 0.2388], ["H", 0.3333, 1.0, 0.2609], ["H", 0.1667, 0.1667, 0.2609], ["H", 0.3333, 0.5, 0.2609], ["H", 0.5, 0.8333, 0.2609], ["H", 0.6667, 0.6667, 0.2609], ["H", 0.6667, 0.1667, 0.2609], ["H", 0.8333, 0.5, 0.2609], ["H", 0.0, 0.8333, 0.2609], ["H", 1.0, 0.3333, 0.2609], ["N", 0.8201, 0.638, 0.9571], ["N", 0.9675, 0.7919, 0.748], ["Al", 0.9183, 0.5687, 0.8408], ["O", 0.4591, 0.9846, 0.9581], ["Al", 0.629, 0.3439, 0.8779], ["N", 0.0541, 0.9506, 0.7009], ["N", 0.3887, 0.1713, 0.6477], ["O", 0.8558, 0.3197, 0.702], ["N", 0.5198, 0.9532, 0.7507], ["O", 0.8235, 0.9618, 0.6884], ["N", 0.9929, 0.5029, 0.9566], ["N", 0.9751, 0.5278, 0.7481], ["Al", 0.5486, 0.0245, 0.8886], ["N", 0.2335, 0.3773, 0.7733], ["N", 0.3665, 0.9326, 0.8045], ["N", 0.2684, 0.4125, 0.8594], ["N", 0.6853, 0.4787, 0.9071], ["N", 0.3751, 0.0483, 0.7002], ["Al", 0.0361, 0.9058, 0.6617], ["N", 0.5563, 0.5861, 0.81], ["Al", 0.2989, 0.2759, 0.8441], ["Si", 0.7356, 0.9819, 0.8418], ["O", 0.3863, 0.6729, 0.6495], ["Si", 0.0804, 0.1053, 0.7143], ["O", 0.1127, 0.431, 0.9085], ["N", 0.4516, 0.2977, 0.7559], ["Al", 0.2929, 0.131, 0.892], ["Al", 0.5005, 0.6305, 0.943], ["N", 0.5128, 0.8471, 0.7], ["Si", 0.9905, 0.6623, 0.9439], ["Al", 0.1872, 0.8433, 0.8273], ["Al", 0.2917, 0.0449, 0.7899], ["N", 0.6941, 0.5534, 0.7504], ["N", 0.0182, 0.138, 0.7997], ["Si", 0.5995, 0.8826, 0.732], ["N", 0.9785, 0.2897, 0.8633], ["N", 0.7361, 0.0642, 0.8093], ["Al", 0.8568, 0.2704, 0.8334], ["N", 0.3128, 0.1441, 0.9581], ["Al", 0.3381, 0.7539, 0.7953], ["Si", 0.142, 0.9795, 0.9473], ["Si", 0.3868, 0.5248, 0.6581], ["Si", 0.5075, 0.842, 0.6633], ["Al", 0.174, 0.4962, 0.9424], ["Al", 0.777, 0.7743, 0.8349], ["N", 0.8644, 0.2014, 0.9608], ["N", 0.1807, 0.8673, 0.6538], ["Al", 0.3977, 0.8192, 0.9339], ["N", 0.9924, 0.9883, 0.9596], ["N", 0.7099, 0.3832, 0.6504], ["N", 0.855, 0.1871, 0.6495], ["Al", 0.1286, 0.2927, 0.8857], ["Al", 0.1373, 0.889, 0.7283], ["N", 0.4903, 0.3638, 0.8588], ["Al", 0.5672, 0.5376, 0.7174], ["Si", 0.3383, 0.3099, 0.7773], ["O", 0.1983, 0.8591, 0.8654], ["Si", 0.9214, 0.099, 0.6662], ["Al", 0.8408, 0.5649, 0.6625], ["Al", 0.9619, 0.4273, 0.8839], ["N", 0.816, 0.8205, 0.904], ["O", 0.5058, 0.4962, 0.644], ["O", 0.2428, 0.2363, 0.7156], ["Al", 0.3986, 0.9169, 0.7189], ["Si", 0.2979, 0.5246, 0.7515], ["N", 0.537, 0.376, 0.7003], ["N", 0.003, 0.0356, 0.6457], ["N", 0.5076, 0.6149, 0.905], ["N", 0.8846, 0.9647, 0.85], ["N", 0.3486, 0.2398, 0.8084], ["Al", 0.862, 0.3333, 0.7384], ["N", 0.4988, 0.4584, 0.9579], ["Si", 0.3566, 0.0184, 0.6636], ["Al", 0.5322, 0.3367, 0.663], ["O", 0.1464, 0.9928, 0.9123], ["Al", 0.4222, 0.4559, 0.8846], ["Al", 0.487, 0.1445, 0.9412], ["Al", 0.2092, 0.3705, 0.6956], ["Al", 0.9785, 0.9888, 0.8867], ["Al", 0.5605, 0.9838, 0.7903], ["O", 0.9787, 0.0482, 0.7423], ["N", 0.7025, 0.0779, 0.8666], ["N", 0.0781, 0.5842, 0.8631], ["Al", 0.0, 0.1633, 0.9459], ["O", 0.4678, 0.5883, 0.7471], ["O", 0.8321, 0.6656, 0.854], ["N", 0.3464, 0.6505, 0.9566], ["N", 0.5482, 0.8911, 0.9102], ["O", 0.2263, 0.3951, 0.6529], ["O", 0.6597, 0.7775, 0.9604], ["O", 0.2488, 0.7469, 0.9122], ["Al", 0.9804, 0.8038, 0.7879], ["N", 0.8574, 0.7323, 0.6494], ["O", 0.658, 0.3965, 0.7993], ["O", 0.5225, 0.8005, 0.7952], ["O", 0.6999, 0.2977, 0.7521], ["N", 0.2356, 0.6325, 0.7665], ["N", 0.4657, 0.9566, 0.6491], ["N", 0.1996, 0.7592, 0.7142], ["Al", 0.7526, 0.7957, 0.6693], ["Al", 0.8664, 0.8671, 0.7252], ["N", 0.3227, 0.6491, 0.8274], ["Al", 0.8614, 0.9998, 0.7792], ["N", 0.671, 0.3206, 0.957], ["O", 0.8321, 0.3047, 0.9112], ["O", 0.9254, 0.631, 0.6966], ["Al", 0.8181, 0.6562, 0.8934], ["Si", 0.0517, 0.2891, 0.7855], ["N", 0.1231, 0.9492, 0.8096], ["Al", 0.17, 0.4936, 0.8421], ["Si", 0.8399, 0.3282, 0.9465], ["Si", 0.1427, 0.6047, 0.7333], ["N", 0.1912, 0.488, 0.7215], ["O", 0.259, 0.015, 0.7525], ["N", 0.7209, 0.8608, 0.7494], ["Al", 0.8235, 0.8195, 0.9435], ["N", 0.795, 0.3862, 0.8552], ["Si", 0.491, 0.6882, 0.8235], ["N", 0.1632, 0.1197, 0.8633], ["Si", 0.6658, 0.4742, 0.9428], ["O", 0.7081, 0.7037, 0.7023], ["N", 0.0248, 0.6742, 0.8086], ["N", 0.9972, 0.5349, 0.6533], ["Si", 0.1385, 0.7229, 0.8868], ["N", 0.6213, 0.797, 0.8489], ["O", 0.941, 0.2584, 0.7593], ["N", 0.9824, 0.1337, 0.9076], ["N", 0.8217, 0.8161, 0.7966], ["Al", 0.4061, 0.2174, 0.7181], ["Al", 0.0455, 0.5486, 0.7858], ["N", 0.1821, 0.3264, 0.959], ["O", 0.3999, 0.5136, 0.6923], ["N", 0.9854, 0.6708, 0.9073], ["Al", 0.052, 0.0474, 0.8283], ["Al", 0.875, 0.6133, 0.7346], ["Si", 0.6304, 0.385, 0.7641], ["Al", 0.6176, 0.7893, 0.8914], ["Al", 0.101, 0.6945, 0.6773], ["Al", 0.6599, 0.6844, 0.774], ["N", 0.4818, 0.1447, 0.9003], ["O", 0.0377, 0.2016, 0.6925], ["N", 0.3141, 0.2983, 0.9092], ["N", 0.1197, 0.8205, 0.9596], ["Al", 0.5439, 0.4196, 0.8208], ["N", 0.0279, 0.4021, 0.8091], ["Si", 0.3249, 0.3097, 0.9452], ["Al", 0.8491, 0.3357, 0.6657], ["Al", 0.8539, 0.1672, 0.8901], ["O", 0.6407, 0.8328, 0.6474]]}, "structure_after_r2scan": {"lattice_angstrom": [[9.567, 5.524, 0.0], [-9.567, 5.524, 0.0], [0.0, 0.0, 46.185]], "sites_fractional": [["Ga", 0.0056, 0.5135, 0.6118], ["Ga", 0.173, 0.8436, 0.6101], ["Ga", 0.0051, 0.0151, 0.606], ["Ga", 0.1703, 0.3401, 0.6091], ["Ga", 0.3398, 0.675, 0.6054], ["Ga", 0.3427, 0.172, 0.6082], ["Ga", 0.508, 0.5042, 0.6029], ["Ga", 0.6685, 0.841, 0.6047], ["Ga", 0.5001, 0.0049, 0.6087], ["Ga", 0.6789, 0.3464, 0.6089], ["Ga", 0.842, 0.6873, 0.6079], ["Ga", 0.8366, 0.1727, 0.6089], ["N", 0.1725, 0.6754, 0.5956], ["N", 0.3354, 0.0028, 0.593], ["N", 0.1782, 0.1807, 0.5939], ["N", 0.3369, 0.506, 0.5938], ["N", 0.503, 0.84, 0.5926], ["N", 0.5092, 0.3389, 0.5927], ["N", 0.6715, 0.676, 0.5927], ["N", 0.8335, 0.0068, 0.5925], ["N", 0.669, 0.1729, 0.5949], ["N", 0.8429, 0.5165, 0.5941], ["N", 0.0103, 0.8474, 0.5934], ["N", 0.0065, 0.3449, 0.5954], ["Ga", 0.1658, 0.6676, 0.5523], ["Ga", 0.333, 0.9996, 0.5516], ["Ga", 0.1692, 0.1692, 0.5517], ["Ga", 0.3324, 0.4998, 0.551], ["Ga", 0.5003, 0.835, 0.5507], ["Ga", 0.5013, 0.3322, 0.551], ["Ga", 0.6687, 0.6683, 0.5505], ["Ga", 0.8336, 0.0016, 0.5508], ["Ga", 0.6667, 0.1674, 0.5523], ["Ga", 0.8348, 0.5021, 0.5522], ["Ga", 0.002, 0.835, 0.5516], ["Ga", 0.0011, 0.3355, 0.5525], ["N", 0.0, 0.5, 0.5374], ["N", 0.1667, 0.8333, 0.5374], ["N", 0.0, 0.0, 0.5374], ["N", 0.1667, 0.3333, 0.5374], ["N", 0.3333, 0.6667, 0.5374], ["N", 0.3333, 0.1667, 0.5374], ["N", 0.5, 0.5, 0.5374], ["N", 0.6667, 0.8333, 0.5374], ["N", 0.5, 0.0, 0.5374], ["N", 0.6667, 0.3333, 0.5374], ["N", 0.8333, 0.6667, 0.5374], ["N", 0.8333, 0.1667, 0.5374], ["Ga", 0.0, 0.5, 0.495], ["Ga", 0.1667, 0.8333, 0.495], ["Ga", 0.0, 0.0, 0.495], ["Ga", 0.1667, 0.3333, 0.495], ["Ga", 0.3333, 0.6667, 0.495], ["Ga", 0.3333, 0.1667, 0.495], ["Ga", 0.5, 0.5, 0.495], ["Ga", 0.6667, 0.8333, 0.495], ["Ga", 0.5, 0.0, 0.495], ["Ga", 0.6667, 0.3333, 0.495], ["Ga", 0.8333, 0.6667, 0.495], ["Ga", 0.8333, 0.1667, 0.495], ["N", 0.1667, 0.6667, 0.4812], ["N", 0.3333, 1.0, 0.4812], ["N", 0.1667, 0.1667, 0.4812], ["N", 0.3333, 0.5, 0.4812], ["N", 0.5, 0.8333, 0.4812], ["N", 0.5, 0.3333, 0.4812], ["N", 0.6667, 0.6667, 0.4812], ["N", 0.8333, 1.0, 0.4812], ["N", 0.6667, 0.1667, 0.4812], ["N", 0.8333, 0.5, 0.4812], ["N", 0.0, 0.8333, 0.4812], ["N", 1.0, 0.3333, 0.4812], ["Ga", 0.1667, 0.6667, 0.4388], ["Ga", 0.3333, 1.0, 0.4388], ["Ga", 0.1667, 0.1667, 0.4388], ["Ga", 0.3333, 0.5, 0.4388], ["Ga", 0.5, 0.8333, 0.4388], ["Ga", 0.5, 0.3333, 0.4388], ["Ga", 0.6667, 0.6667, 0.4388], ["Ga", 0.8333, 1.0, 0.4388], ["Ga", 0.6667, 0.1667, 0.4388], ["Ga", 0.8333, 0.5, 0.4388], ["Ga", 0.0, 0.8333, 0.4388], ["Ga", 1.0, 0.3333, 0.4388], ["N", 0.0, 0.5, 0.4249], ["N", 0.1667, 0.8333, 0.4249], ["N", 0.0, 0.0, 0.4249], ["N", 0.1667, 0.3333, 0.4249], ["N", 0.3333, 0.6667, 0.4249], ["N", 0.3333, 0.1667, 0.4249], ["N", 0.5, 0.5, 0.4249], ["N", 0.6667, 0.8333, 0.4249], ["N", 0.5, 0.0, 0.4249], ["N", 0.6667, 0.3333, 0.4249], ["N", 0.8333, 0.6667, 0.4249], ["N", 0.8333, 0.1667, 0.4249], ["Ga", 0.0, 0.5, 0.3826], ["Ga", 0.1667, 0.8333, 0.3826], ["Ga", 0.0, 0.0, 0.3826], ["Ga", 0.1667, 0.3333, 0.3826], ["Ga", 0.3333, 0.6667, 0.3826], ["Ga", 0.3333, 0.1667, 0.3826], ["Ga", 0.5, 0.5, 0.3826], ["Ga", 0.6667, 0.8333, 0.3826], ["Ga", 0.5, 0.0, 0.3826], ["Ga", 0.6667, 0.3333, 0.3826], ["Ga", 0.8333, 0.6667, 0.3826], ["Ga", 0.8333, 0.1667, 0.3826], ["N", 0.1667, 0.6667, 0.3687], ["N", 0.3333, 1.0, 0.3687], ["N", 0.1667, 0.1667, 0.3687], ["N", 0.3333, 0.5, 0.3687], ["N", 0.5, 0.8333, 0.3687], ["N", 0.5, 0.3333, 0.3687], ["N", 0.6667, 0.6667, 0.3687], ["N", 0.8333, 1.0, 0.3687], ["N", 0.6667, 0.1667, 0.3687], ["N", 0.8333, 0.5, 0.3687], ["N", 0.0, 0.8333, 0.3687], ["N", 1.0, 0.3333, 0.3687], ["H", 0.3333, 1.0, 0.3466], ["H", 0.1667, 0.1667, 0.3466], ["H", 0.3333, 0.5, 0.3466], ["H", 0.5, 0.8333, 0.3466], ["H", 0.6667, 0.6667, 0.3466], ["H", 0.6667, 0.1667, 0.3466], ["H", 0.8333, 0.5, 0.3466], ["H", 0.0, 0.8333, 0.3466], ["H", 1.0, 0.3333, 0.3466], ["Ga", 0.9979, 0.4943, 0.999], ["Ga", 0.1566, 0.8236, 0.9999], ["Ga", 0.9931, 0.9907, 0.0012], ["Ga", 0.1658, 0.3264, 1.0], ["Ga", 0.3308, 0.6572, 0.998], ["Ga", 0.3248, 0.1546, 0.0007], ["Ga", 0.4957, 0.4862, 0.0002], ["Ga", 0.6604, 0.8219, 0.0002], ["Ga", 0.4905, 0.9897, 0.9991], ["Ga", 0.6621, 0.3231, 1.0], ["Ga", 0.8262, 0.6562, 0.0001], ["Ga", 0.8316, 0.1643, 0.9999], ["N", 0.1649, 0.6604, 0.0128], ["N", 0.3257, 0.9891, 0.014], ["N", 0.1611, 0.1568, 0.015], ["N", 0.3334, 0.4941, 0.0139], ["N", 0.4959, 0.8267, 0.0126], ["N", 0.4951, 0.3206, 0.0141], ["N", 0.6607, 0.6557, 0.0142], ["N", 0.8258, 0.9927, 0.0133], ["N", 0.6591, 0.156, 0.0132], ["N", 0.8292, 0.4909, 0.0136], ["N", 0.9903, 0.8228, 0.015], ["N", 0.0012, 0.3318, 0.0144], ["Ga", 0.1666, 0.6657, 0.0556], ["Ga", 0.3324, 0.9987, 0.0562], ["Ga", 0.1661, 0.1658, 0.0566], ["Ga", 0.3333, 0.4995, 0.056], ["Ga", 0.4993, 0.8326, 0.0557], ["Ga", 0.4995, 0.3319, 0.0564], ["Ga", 0.6662, 0.6652, 0.0563], ["Ga", 0.8324, 0.9994, 0.056], ["Ga", 0.6656, 0.1652, 0.0559], ["Ga", 0.8333, 0.4991, 0.0561], ["Ga", 0.9988, 0.8321, 0.0566], ["Ga", 0.0009, 0.334, 0.0562], ["N", 0.0, 0.5, 0.0701], ["N", 0.1667, 0.8333, 0.0701], ["N", 0.0, 0.0, 0.0701], ["N", 0.1667, 0.3333, 0.0701], ["N", 0.3333, 0.6667, 0.0701], ["N", 0.3333, 0.1667, 0.0701], ["N", 0.5, 0.5, 0.0701], ["N", 0.6667, 0.8333, 0.0701], ["N", 0.5, 0.0, 0.0701], ["N", 0.6667, 0.3333, 0.0701], ["N", 0.8333, 0.6667, 0.0701], ["N", 0.8333, 0.1667, 0.0701], ["Ga", 0.0, 0.5, 0.1125], ["Ga", 0.1667, 0.8333, 0.1125], ["Ga", 0.0, 0.0, 0.1125], ["Ga", 0.1667, 0.3333, 0.1125], ["Ga", 0.3333, 0.6667, 0.1125], ["Ga", 0.3333, 0.1667, 0.1125], ["Ga", 0.5, 0.5, 0.1125], ["Ga", 0.6667, 0.8333, 0.1125], ["Ga", 0.5, 0.0, 0.1125], ["Ga", 0.6667, 0.3333, 0.1125], ["Ga", 0.8333, 0.6667, 0.1125], ["Ga", 0.8333, 0.1667, 0.1125], ["N", 0.1667, 0.6667, 0.1263], ["N", 0.3333, 1.0, 0.1263], ["N", 0.1667, 0.1667, 0.1263], ["N", 0.3333, 0.5, 0.1263], ["N", 0.5, 0.8333, 0.1263], ["N", 0.5, 0.3333, 0.1263], ["N", 0.6667, 0.6667, 0.1263], ["N", 0.8333, 1.0, 0.1263], ["N", 0.6667, 0.1667, 0.1263], ["N", 0.8333, 0.5, 0.1263], ["N", 0.0, 0.8333, 0.1263], ["N", 1.0, 0.3333, 0.1263], ["Ga", 0.1667, 0.6667, 0.1687], ["Ga", 0.3333, 1.0, 0.1687], ["Ga", 0.1667, 0.1667, 0.1687], ["Ga", 0.3333, 0.5, 0.1687], ["Ga", 0.5, 0.8333, 0.1687], ["Ga", 0.5, 0.3333, 0.1687], ["Ga", 0.6667, 0.6667, 0.1687], ["Ga", 0.8333, 1.0, 0.1687], ["Ga", 0.6667, 0.1667, 0.1687], ["Ga", 0.8333, 0.5, 0.1687], ["Ga", 0.0, 0.8333, 0.1687], ["Ga", 1.0, 0.3333, 0.1687], ["N", 0.0, 0.5, 0.1826], ["N", 0.1667, 0.8333, 0.1826], ["N", 0.0, 0.0, 0.1826], ["N", 0.1667, 0.3333, 0.1826], ["N", 0.3333, 0.6667, 0.1826], ["N", 0.3333, 0.1667, 0.1826], ["N", 0.5, 0.5, 0.1826], ["N", 0.6667, 0.8333, 0.1826], ["N", 0.5, 0.0, 0.1826], ["N", 0.6667, 0.3333, 0.1826], ["N", 0.8333, 0.6667, 0.1826], ["N", 0.8333, 0.1667, 0.1826], ["Ga", 0.0, 0.5, 0.2249], ["Ga", 0.1667, 0.8333, 0.2249], ["Ga", 0.0, 0.0, 0.2249], ["Ga", 0.1667, 0.3333, 0.2249], ["Ga", 0.3333, 0.6667, 0.2249], ["Ga", 0.3333, 0.1667, 0.2249], ["Ga", 0.5, 0.5, 0.2249], ["Ga", 0.6667, 0.8333, 0.2249], ["Ga", 0.5, 0.0, 0.2249], ["Ga", 0.6667, 0.3333, 0.2249], ["Ga", 0.8333, 0.6667, 0.2249], ["Ga", 0.8333, 0.1667, 0.2249], ["N", 0.1667, 0.6667, 0.2388], ["N", 0.3333, 1.0, 0.2388], ["N", 0.1667, 0.1667, 0.2388], ["N", 0.3333, 0.5, 0.2388], ["N", 0.5, 0.8333, 0.2388], ["N", 0.5, 0.3333, 0.2388], ["N", 0.6667, 0.6667, 0.2388], ["N", 0.8333, 1.0, 0.2388], ["N", 0.6667, 0.1667, 0.2388], ["N", 0.8333, 0.5, 0.2388], ["N", 0.0, 0.8333, 0.2388], ["N", 1.0, 0.3333, 0.2388], ["H", 0.3333, 1.0, 0.2609], ["H", 0.1667, 0.1667, 0.2609], ["H", 0.3333, 0.5, 0.2609], ["H", 0.5, 0.8333, 0.2609], ["H", 0.6667, 0.6667, 0.2609], ["H", 0.6667, 0.1667, 0.2609], ["H", 0.8333, 0.5, 0.2609], ["H", 0.0, 0.8333, 0.2609], ["H", 1.0, 0.3333, 0.2609], ["N", 0.8132, 0.6389, 0.9567], ["N", 0.9595, 0.7841, 0.7484], ["Al", 0.9072, 0.5616, 0.8404], ["O", 0.4554, 0.9825, 0.9577], ["Al", 0.6215, 0.3407, 0.8776], ["N", 0.0448, 0.9428, 0.7012], ["N", 0.385, 0.1652, 0.647], ["O", 0.8473, 0.3135, 0.702], ["N", 0.5124, 0.9464, 0.7502], ["O", 0.815, 0.9556, 0.6874], ["N", 0.9865, 0.5082, 0.955], ["N", 0.9667, 0.5207, 0.748], ["Al", 0.5413, 0.0227, 0.8877], ["N", 0.2226, 0.3682, 0.7723], ["N", 0.3581, 0.9256, 0.8041], ["N", 0.2592, 0.4061, 0.8594], ["N", 0.6835, 0.4769, 0.9069], ["N", 0.3699, 0.0432, 0.7], ["Al", 0.0289, 0.9009, 0.662], ["N", 0.5378, 0.5737, 0.8083], ["Al", 0.2894, 0.2691, 0.8443], ["Si", 0.7263, 0.9749, 0.8415], ["O", 0.38, 0.6662, 0.6489], ["Si", 0.0712, 0.0978, 0.7146], ["O", 0.1001, 0.4223, 0.9086], ["N", 0.4432, 0.2927, 0.756], ["Al", 0.287, 0.1279, 0.8917], ["Al", 0.4927, 0.6254, 0.9426], ["N", 0.5055, 0.8396, 0.6997], ["Si", 0.9811, 0.6649, 0.9437], ["Al", 0.1836, 0.8365, 0.8277], ["Al", 0.2819, 0.0381, 0.7902], ["N", 0.6856, 0.5465, 0.7501], ["N", 0.0101, 0.1281, 0.7987], ["Si", 0.5903, 0.8735, 0.7321], ["N", 0.9698, 0.2818, 0.8627], ["N", 0.7275, 0.0585, 0.8092], ["Al", 0.8459, 0.2595, 0.8326], ["N", 0.3113, 0.1399, 0.9576], ["Al", 0.3291, 0.7467, 0.7951], ["Si", 0.1388, 0.9792, 0.9472], ["Si", 0.3792, 0.5175, 0.6579], ["Si", 0.5004, 0.8354, 0.6633], ["Al", 0.1731, 0.546, 0.9352], ["Al", 0.7718, 0.7717, 0.8352], ["N", 0.8614, 0.2029, 0.9603], ["N", 0.1739, 0.8627, 0.6534], ["Al", 0.3956, 0.8207, 0.9345], ["N", 0.9878, 0.9857, 0.959], ["N", 0.7047, 0.3781, 0.6502], ["N", 0.8513, 0.184, 0.6491], ["Al", 0.1203, 0.2905, 0.8862], ["Al", 0.1284, 0.8824, 0.729], ["N", 0.4823, 0.3599, 0.8587], ["Al", 0.5582, 0.5297, 0.7177], ["Si", 0.3312, 0.3061, 0.7776], ["O", 0.2062, 0.8502, 0.8663], ["Si", 0.9151, 0.0935, 0.666], ["Al", 0.8327, 0.5599, 0.6629], ["Al", 0.9441, 0.4139, 0.8819], ["N", 0.8058, 0.8181, 0.9033], ["O", 0.4993, 0.4917, 0.6437], ["O", 0.2339, 0.2285, 0.7154], ["Al", 0.3915, 0.9105, 0.7188], ["Si", 0.288, 0.5167, 0.7511], ["N", 0.5277, 0.3687, 0.7002], ["N", 0.9998, 0.0327, 0.6455], ["N", 0.4986, 0.6098, 0.9045], ["N", 0.8767, 0.9604, 0.8496], ["N", 0.3371, 0.2318, 0.8085], ["Al", 0.8533, 0.3265, 0.7385], ["N", 0.4946, 0.4563, 0.9574], ["Si", 0.35, 0.0124, 0.6636], ["Al", 0.5268, 0.3271, 0.6636], ["O", 0.1438, 0.99, 0.9123], ["Al", 0.4128, 0.4504, 0.8844], ["Al", 0.4823, 0.1426, 0.9406], ["Al", 0.201, 0.3632, 0.6959], ["Al", 0.9724, 0.9867, 0.886], ["Al", 0.5514, 0.9763, 0.79], ["O", 0.9667, 0.0393, 0.742], ["N", 0.6946, 0.0719, 0.8661], ["N", 0.065, 0.5753, 0.8633], ["Al", 0.0007, 0.1673, 0.9456], ["O", 0.4568, 0.5798, 0.7459], ["O", 0.8234, 0.6602, 0.854], ["N", 0.3443, 0.6534, 0.9565], ["N", 0.5332, 0.8847, 0.9086], ["O", 0.2191, 0.389, 0.6518], ["O", 0.6527, 0.7767, 0.9599], ["O", 0.2292, 0.7129, 0.9143], ["Al", 0.9715, 0.7947, 0.7885], ["N", 0.8502, 0.7277, 0.6492], ["O", 0.6484, 0.3912, 0.7993], ["O", 0.5131, 0.7944, 0.7951], ["O", 0.6914, 0.2919, 0.7521], ["N", 0.2269, 0.6254, 0.7662], ["N", 0.4574, 0.9485, 0.6486], ["N", 0.192, 0.754, 0.7141], ["Al", 0.7431, 0.7882, 0.6695], ["Al", 0.8582, 0.8573, 0.7256], ["N", 0.3112, 0.6401, 0.8267], ["Al", 0.8522, 0.9899, 0.7789], ["N", 0.6676, 0.3203, 0.9564], ["O", 0.8222, 0.2977, 0.9105], ["O", 0.9174, 0.6243, 0.6968], ["Al", 0.8104, 0.6554, 0.8931], ["Si", 0.0421, 0.2797, 0.7851], ["N", 0.1146, 0.9395, 0.8104], ["Al", 0.1593, 0.4837, 0.8416], ["Si", 0.8362, 0.3283, 0.9456], ["Si", 0.1343, 0.5984, 0.7332], ["N", 0.1821, 0.4824, 0.7209], ["O", 0.2493, 0.0112, 0.7527], ["N", 0.7115, 0.851, 0.7492], ["Al", 0.817, 0.8206, 0.9429], ["N", 0.7853, 0.3791, 0.8546], ["Si", 0.4798, 0.6796, 0.8229], ["N", 0.1552, 0.1101, 0.8631], ["Si", 0.6604, 0.4729, 0.9424], ["O", 0.6993, 0.6958, 0.7021], ["N", 0.0171, 0.6661, 0.8087], ["N", 0.9905, 0.5313, 0.6531], ["Si", 0.1272, 0.712, 0.8868], ["N", 0.6128, 0.789, 0.8482], ["O", 0.9328, 0.251, 0.7587], ["N", 0.9752, 0.129, 0.9075], ["N", 0.8116, 0.8055, 0.7967], ["Al", 0.3982, 0.2107, 0.7186], ["Al", 0.0375, 0.5401, 0.7859], ["N", 0.1781, 0.3101, 0.9596], ["O", 0.3897, 0.5047, 0.6919], ["N", 0.9812, 0.6794, 0.9072], ["Al", 0.0446, 0.0412, 0.8279], ["Al", 0.8666, 0.6059, 0.7349], ["Si", 0.6211, 0.3784, 0.7642], ["Al", 0.6067, 0.7836, 0.8907], ["Al", 0.0931, 0.6897, 0.6776], ["Al", 0.6506, 0.6748, 0.7742], ["N", 0.476, 0.1426, 0.8996], ["O", 0.0301, 0.1946, 0.6924], ["N", 0.3076, 0.2934, 0.9091], ["N", 0.1169, 0.8198, 0.9593], ["Al", 0.5337, 0.4135, 0.8207], ["N", 0.0183, 0.3924, 0.8088], ["Si", 0.3176, 0.304, 0.945], ["Al", 0.8448, 0.3318, 0.6659], ["Al", 0.8463, 0.1588, 0.8895], ["O", 0.6336, 0.8267, 0.6468]]}, "definitions": "The barrier for holes is the channel's valence edge less the insulator's, and that for electrons is the insulator's conduction edge less the channel's. By our own rule, the glass's valence edge passes over one filled level for every 20 anions, which in oxides usually puts it 0.2 to 0.7 eV under the highest, and with nitrogen can put it further. Its conduction edge passes over up to as many empty levels that are spread over fewer than ten atoms.", "run_times": ["r²SCAN and HSE06 on the channel's crystal (4 atoms): 11 s on 16 vCPUs (Intel Xeon).", "melt, quench and vibrations of the glass with PET-MAD, 6 runs (133 atoms): 2,437 to 2,670 s each on 4 vCPUs (AMD EPYC).", "r²SCAN relaxation of the glass in the DFT code, 6 runs (133 atoms): 77 to 305 s each on 16 vCPUs (AMD EPYC, Intel Xeon).", "levels of the glass in the DFT code, once with HSE06 and twice with dielectric-dependent PBE0, 6 runs (133 atoms): 147 to 272 s each on 16 vCPUs (AMD EPYC, Intel Xeon).", "melt and quench of the insulator on the channel with PET-MAD, 10 runs (317 atoms): 790 to 1,867 s each on 16 vCPUs (AMD EPYC, Intel Xeon).", "r²SCAN relaxation of the stack in the DFT code, 10 runs (407 atoms): 288 to 998 s each on 16 vCPUs (AMD EPYC, Intel Xeon)."]}